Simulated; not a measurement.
{"formula": "AcNi3Cu2", "space_group": "P6/mmm", "property": "plasma frequency and Fermi velocity", "method": {"name": "r²SCAN", "program": "The DFT code and BoltzTraP2 26.3.1", "known_error": "In our tests on 28 metals, its plasma frequencies missed the measured ones by 13% in the median and were mostly too high, most of all in the magnets Fe and FeSn, at 1.7 and 2.6 times the measured."}, "notes": ["BoltzTraP2 interpolated the bands from 189 irreducible k-points. The sums over the Fermi surface are at 300 K, without spin–orbit coupling. The plasma frequency is Drude's, unscreened. All electrons are taken to have one mean free path λ, which isn't calculated. Correlations that make electrons heavier are left out."], "structure": {"cell": {"a": 5.157, "c": 3.922}, "sites": [["Ac", "1a", 0, 0, 0], ["Ni", "3g", 0.5, 0, 0.5], ["Cu", "2c", "1/3", "2/3", 0]], "relaxed_in": "r²SCAN", "starting_structure": "a calculated one from the Alexandria database"}, "values": {"plasma_frequency_eV": 3.54, "rms_fermi_velocity_1e5_m_per_s": 3.6, "resistivity_times_mean_free_path_1e-16_ohm_m2": 15.0, "lowest_plasma_frequency_eV": 3.19, "highest_plasma_frequency_eV": 4.14, "resistivity_times_mean_free_path_along_best_axis_1e-16_ohm_m2": 12.2, "resistivity_times_mean_free_path_along_worst_axis_1e-16_ohm_m2": 16.9}, "ground_state": {"method": "r²SCAN", "program": "dft", "energy_above_hull_meV_per_atom": 0, "magnetic_order": "none"}, "notes_on_the_results": {"notes": ["The plasma frequency is 3.19 eV in the ab plane and 4.14 along c, with a root mean square of 3.54. On their own k-mesh, these sums have 0.56 states per eV and atom at the Fermi level.", "The resistivity times λ is 16.9 × 10⁻¹⁶ Ω m² in the ab plane and 12.2 along c, with a harmonic mean of 15.0."]}, "run_times": {"this_property": ["r²SCAN single point with band energies, 3 runs (6 atoms, 640 k-points): from 24 s (bands at 84 k-points) to 57 s (bands at 320 k-points) on 4 vCPUs (Intel Xeon), summing to 2.0 min.", "BoltzTraP2, band interpolation and Boltzmann transport, 2 runs (6 atoms, 8 bands): 6 s (84 irreducible k-points) and 8 s (189 irreducible k-points) on 4 vCPUs (AMD EPYC).", "Together these used 9.1 vCPU-minutes."]}}